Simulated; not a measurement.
{"formula": "Mn3Cr2Ge3O12", "space_group": "Ia-3d", "property": "band gap and magnetic moments under pressure", "method": {"name": "r²SCAN+U (U = 1.7 eV on Mn and 1 eV on Cr), from cells of slightly less and more volume with the shape and atoms relaxed, at 0 K", "program": "dft", "known_error": "In our tests of r²SCAN on nine mostly stiff crystals without moments, the gap's dE/d ln V was on average 1.0 eV from the measured one and its dE/dP 7 meV per GPa, though a soft crystal's error per GPa can be many times that, and those tests say nothing of a magnet's slopes."}, "notes": ["The remaining notes are on the crystal's structure and ground state.", "In our tests on oxides, the gap in r²SCAN with a U missed measured ones by 0.5 eV on average, and was about as often too wide as too narrow.", "r²SCAN+U can choose the wrong magnetic order, or give one to a crystal that really has none."], "structure": {"cell": {"a": 12.048}, "sites": [["Mn", "24c", 0.125, 0, 0.25], ["Cr", "16a", 0, 0, 0], ["Ge", "24d", 0.375, 0, 0.25], ["O", "96h", 0.03, 0.0532, 0.6527]], "relaxed_in": "r²SCAN+U (U = 1.7 eV on Mn and 1 eV on Cr)", "starting_structure": "a measured one from the Crystallography Open Database"}, "values": {"gap_slope_with_pressure_meV_per_GPa": 11.2, "gap_slope_with_log_volume_eV": -1.69, "least_direct_gap_slope_with_log_volume_eV": -1.69, "log_moment_slope_with_log_volume": 0.03, "hydrostatic_bulk_modulus_GPa": 151}, "ground_state": {"method": "r²SCAN+U", "program": "dft", "energy_above_hull_meV_per_atom": 10, "band_gap_eV": 2.45, "magnetic_order": "ferromagnetic"}, "notes_on_the_results": {"notes": ["With 2% less and more volume (steps of 0.02 in ln V), and the shape and atoms relaxed, in the same magnetic order, the pressure changes by +3.16 and −2.88 GPa, which is a bulk modulus of 151 GPa.", "The r²SCAN+U gap changes by +33 meV when squeezed and by −34 meV when stretched, so dE/d ln V is −1.69 eV and dE/dP is 11.2 meV per GPa.", "The gap stays direct, so the least direct gap has nearly the same slope.", "The integral of the spin density's size, which is 1.06 μB per atom, changes by −0.07% when squeezed and by +0.07% when stretched, so d ln m/d ln V is 0.03. The net moment doesn't change."]}, "run_times": {"this_property": ["r²SCAN+U relaxation in a fixed cell, 3 runs (80 atoms, 4×4×4 k-mesh, spin-polarised): from 55 s (1 step) to 93 s (4 steps) on 16 vCPUs (AMD EPYC), summing to 3.9 min.", "r²SCAN+U single point with band energies, 3 runs (80 atoms, 4×4×4 k-mesh, bands at 16 k-points, spin-polarised): 60 to 80 s each on 16 vCPUs (AMD EPYC), summing to 3.4 min.", "Together these used 2.0 vCPU-hours."]}}